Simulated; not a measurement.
{"material": "amorphous SiO₂/largely crystalline HfO₂ with an oxide layer of 50% La and 50% Ra", "family": "dipole layers between amorphous silica and largely crystalline hafnia", "design": {"dopant": "La", "codopant": "Ra", "share": 50}, "added_cations_1e14_per_cm2": {"La": 3.63, "Ra": 3.63}, "method": "Learned potentials made this structure. NEP89 quenched the two films, and PET-MAD relaxed them, and then, with every mass set to 25 u, melted the middle of the stack at 5000 K, held it at 3200 K for 4.5 ps, cooled it to 1400 K in 9 ps and then to 100 K, and relaxed it. r²SCAN at 500 eV (PAW, Γ point, dipole correction) then relaxed it for up to 12 steps, towards 0.12 eV/Å. Atoms tagged 0 stayed where the potentials put them, and those tagged 2 moved as one body. The undoped stacks' and crystalline oxides' values were calculated beforehand in the DFT code, with the same PAW files. A threshold shift is the vacuum step of a blank, which is the same stack with a layer of HfO₂, less this stack's.", "check_against_measurements": "This method missed its check: for six elements, differences between mean shifts were 0.32 V off, where 0.25 was allowed and predicting no change gives 0.44. That supports a large change's direction, and not its size. The other quantities are unchecked. No measured shift was compared for Ra.", "limits": "There is no silicon channel, gate metal or fixed charge, and the layer was put at the interface by hand. The potentials have no explicit long-range electrostatics. PET-MAD's energies favour large dipoles more than r²SCAN's do, so it probably exaggerates differences between layers. The slab's free faces can set its gap. The melt's height is fixed by an assumed volume for each oxide, which the added thickness mostly repeats.", "note": "This is one small glass. Its step scatters from glass to glass by 0.6 to 1.2 V, depending on the layer, so only the mean of many is a prediction. A state's shares are as the DFT code divides it among the atoms, and another division would give other shares.", "zero_of_the_shifts": "The blank only adds HfO₂ to HfO₂, which should shift nothing, yet its vacuum step lies 0.26 ± 0.05 V from that of the stack with no layer, for an unknown cause. So the zero of these shifts is unsure by about that much, and those from the blank were mostly more negative than the measured ones.", "threshold_shift_of_all_cells_V": {"mean": -1.103, "standard_error": 0.084, "cells": 127, "mean_from_the_stack_with_no_layer": -0.842}, "r2SCAN": {"vacuum_step_hafnia_less_silica_eV": -0.955, "slab_gap_eV": 4.09, "highest_filled_state_shares": {"O": 0.94, "Si": 0.0, "Hf": 0.01, "La": 0.03, "Ra": 0.01}, "lowest_empty_state_shares": {"O": 0.51, "Si": 0.02, "Hf": 0.21, "La": 0.2, "Ra": 0.06}, "threshold_shift_V": -0.428, "largest_force_left_eV_per_angstrom": 0.252, "dopants": {"La": {"effective_coordination_number": 5.53, "oxygen_bond_angstrom": 2.427, "share_of_its_oxygens_on_Si": 0.58, "share_of_its_oxygens_on_Hf": 0.63}, "Ra": {"effective_coordination_number": 7.34, "oxygen_bond_angstrom": 2.873, "share_of_its_oxygens_on_Si": 0.33, "share_of_its_oxygens_on_Hf": 0.85}}, "Si_O_Si_bridges": 39, "oxygens_on_one_Si": 18, "O_O_bonds": 0}, "structure_from_the_learned_potentials": {"cell_angstrom": [10.5, 10.5, 30.0], "elements": "O O O O O O O O Si O Si O O O Si O Si O O Si O Si O O Si Si Si O O O Si O O O Si O Si O O O Si O O O O O O O O Si Si Si Si O Si O O O O Si O O Si O Si O Si O O O Si Si Hf O O Hf Hf O O O O Hf O O O O O Hf O Hf O O O O Hf O O Hf O Hf O Hf O O O O O O Hf O O O O Hf Hf Hf O Hf O O Hf O O O Hf O Hf O O O Hf Hf O O Hf O Hf O O O Hf O Hf O La O La Ra La Ra Ra O O La Ra O O O O O O O", "tags": "001010101101101100101000000111100101010101101000101000101111001110101011212122221212212111121121211212122211222212112122112122122122112111121211111111111111111111", "positions_angstrom": [[5.346, 7.885, 5.656], [6.791, 5.822, 6.057], [3.246, 10.152, 12.258], [0.037, 2.566, 6.872], [6.84, 6.111, 12.523], [3.437, 4.273, 8.291], [1.007, 5.752, 11.478], [1.665, 0.792, 5.904], [3.812, 8.84, 11.573], [6.813, 1.998, 10.273], [1.586, 2.216, 6.666], [7.548, 4.937, 10.297], [0.05, 8.362, 11.297], [2.336, 8.826, 7.402], [7.465, 0.597, 9.73], [1.892, 3.611, 10.169], [7.77, 0.373, 6.505], [4.191, 5.452, 6.032], [5.694, 0.916, 15.622], [1.474, 7.513, 7.879], [1.383, 3.013, 18.551], [8.383, 5.905, 6.326], [7.542, 0.557, 8.1], [5.347, 9.317, 7.852], [9.937, 8.491, 6.116], [5.214, 8.133, 8.967], [2.143, 9.734, 6.041], [8.897, 0.024, 10.365], [6.759, 6.379, 15.425], [4.021, 8.598, 9.972], [9.422, 9.576, 11.607], [5.153, 6.782, 8.052], [8.458, 3.424, 8.191], [5.519, 3.97, 11.494], [2.932, 2.97, 9.106], [5.09, 1.563, 12.4], [5.375, 6.476, 6.454], [3.452, 2.711, 17.212], [8.534, 5.994, 7.951], [2.583, 7.72, 11.904], [9.028, 3.075, 6.693], [0.825, 5.232, 16.424], [10.073, 4.878, 9.57], [8.937, 9.77, 6.206], [5.978, 3.565, 16.71], [9.098, 7.178, 5.579], [3.725, 9.862, 5.6], [1.899, 6.135, 7.099], [8.047, 8.611, 12.011], [8.52, 4.809, 9.062], [6.599, 8.669, 11.222], [2.922, 4.879, 6.86], [5.168, 9.394, 6.224], [10.449, 7.977, 7.57], [4.439, 3.534, 16.194], [0.84, 8.941, 5.337], [6.471, 7.701, 9.936], [6.41, 10.099, 10.486], [10.489, 9.835, 15.808], [8.906, 10.096, 15.5], [6.382, 10.398, 5.791], [2.355, 1.893, 8.052], [1.246, 7.282, 10.994], [4.154, 2.317, 9.964], [0.55, 5.639, 14.861], [8.192, 1.866, 5.996], [5.385, 2.36, 11.046], [2.261, 3.598, 6.068], [1.643, 7.288, 9.454], [8.988, 4.465, 5.842], [0.532, 4.313, 10.724], [7.001, 4.65, 11.801], [3.791, 2.346, 24.238], [1.093, 4.418, 13.994], [2.502, 4.099, 24.608], [7.559, 5.202, 16.86], [1.126, 4.098, 23.138], [0.004, 9.348, 22.842], [7.784, 5.841, 22.647], [7.778, 9.343, 22.647], [1.53, 6.175, 18.719], [3.788, 9.346, 24.239], [8.262, 8.772, 14.788], [5.257, 5.847, 22.84], [4.942, 7.596, 24.659], [1.231, 7.612, 20.992], [2.53, 9.346, 22.655], [4.205, 0.936, 14.146], [6.475, 5.775, 18.512], [2.285, 4.584, 17.688], [9.025, 3.625, 20.041], [7.748, 7.595, 24.6], [6.163, 0.694, 21.026], [6.207, 4.018, 20.936], [1.125, 7.599, 23.14], [3.771, 9.933, 19.967], [2.497, 0.596, 24.61], [5.546, 9.283, 20.542], [10.044, 8.932, 19.237], [3.794, 5.846, 24.236], [1.915, 9.465, 18.105], [6.377, 4.098, 23.133], [6.855, 9.324, 19.108], [10.188, 7.599, 24.663], [4.944, 4.097, 24.66], [2.5, 7.599, 24.611], [6.407, 7.436, 21.015], [1.248, 4.138, 20.989], [9.036, 9.346, 24.231], [2.534, 5.85, 22.654], [0.006, 2.349, 22.842], [5.252, 9.349, 22.843], [3.701, 4.751, 19.45], [9.038, 2.348, 24.232], [7.924, 6.961, 13.976], [7.506, 2.399, 20.452], [4.94, 0.598, 24.662], [7.263, 1.862, 16.514], [7.747, 0.599, 24.596], [10.187, 0.597, 24.66], [2.338, 5.924, 20.544], [3.775, 9.559, 14.871], [7.75, 4.1, 24.609], [8.948, 6.427, 17.519], [6.37, 0.598, 23.13], [7.78, 2.355, 22.648], [1.791, 9.4, 20.09], [0.009, 5.849, 22.847], [10.191, 4.096, 24.662], [1.278, 0.721, 20.797], [1.123, 0.598, 23.138], [9.038, 5.845, 24.234], [5.306, 8.459, 12.217], [8.994, 1.03, 20.582], [6.372, 7.598, 23.13], [8.096, 10.261, 16.937], [5.438, 5.79, 20.133], [10.159, 1.188, 18.322], [9.419, 5.81, 14.502], [2.532, 2.344, 22.656], [8.699, 10.356, 18.954], [5.254, 2.349, 22.842], [0.107, 2.385, 20.005], [8.444, 3.504, 16.221], [0.364, 7.686, 17.215], [7.821, 3.714, 12.779], [9.664, 2.852, 13.69], [3.516, 5.022, 13.194], [1.573, 1.026, 16.958], [9.001, 6.518, 20.301], [5.401, 8.753, 16.621], [8.552, 1.079, 14.948], [10.36, 3.254, 11.659], [1.569, 9.445, 13.853], [3.831, 2.161, 20.299], [3.758, 5.04, 16.31], [1.15, 7.15, 14.75], [4.285, 3.014, 14.674], [10.034, 10.4, 12.812], [7.21, 1.724, 18.565], [2.204, 1.135, 14.641], [3.959, 7.184, 20.307]]}, "structure_after_r2SCAN": {"cell_angstrom": [10.5, 10.5, 30.0], "elements": "O O O O O O O O Si O Si O O O Si O Si O O Si O Si O O Si Si Si O O O Si O O O Si O Si O O O Si O O O O O O O O Si Si Si Si O Si O O O O Si O O Si O Si O Si O O O Si Si Hf O O Hf Hf O O O O Hf O O O O O Hf O Hf O O O O Hf O O Hf O Hf O Hf O O O O O O Hf O O O O Hf Hf Hf O Hf O O Hf O O O Hf O Hf O O O Hf Hf O O Hf O Hf O O O Hf O Hf O La O La Ra La Ra Ra O O La Ra O O O O O O O", "tags": "001010101101101100101000000111100101010101101000101000101111001110101011212122221212212111121121211212122211222212112122112122122122112111121211111111111111111111", "positions_angstrom": [[5.346, 7.885, 5.656], [6.791, 5.822, 6.057], [3.042, 10.186, 12.119], [0.037, 2.566, 6.872], [6.587, 6.186, 12.363], [3.437, 4.273, 8.291], [0.986, 5.702, 11.475], [1.665, 0.792, 5.904], [3.707, 8.883, 11.508], [6.815, 1.97, 10.304], [1.586, 2.216, 6.666], [7.508, 4.921, 10.264], [0.001, 8.307, 11.305], [2.336, 8.826, 7.402], [7.439, 0.573, 9.724], [1.883, 3.597, 10.161], [7.77, 0.373, 6.505], [4.191, 5.452, 6.032], [5.394, 0.862, 15.444], [1.474, 7.513, 7.879], [0.871, 2.909, 18.414], [8.383, 5.905, 6.326], [7.542, 0.557, 8.1], [5.347, 9.317, 7.852], [9.937, 8.491, 6.116], [5.214, 8.133, 8.967], [2.143, 9.734, 6.041], [8.866, -0.054, 10.308], [6.457, 6.242, 15.258], [3.978, 8.596, 9.92], [9.343, 9.504, 11.566], [5.153, 6.782, 8.052], [8.458, 3.424, 8.191], [5.491, 3.91, 11.521], [2.932, 2.97, 9.106], [5.028, 1.469, 12.358], [5.375, 6.476, 6.454], [3.002, 2.56, 17.111], [8.534, 5.994, 7.951], [2.547, 7.696, 11.858], [9.028, 3.075, 6.693], [0.436, 5.178, 16.294], [10.073, 4.909, 9.55], [8.937, 9.77, 6.206], [5.538, 3.437, 16.578], [9.098, 7.178, 5.579], [3.725, 9.862, 5.6], [1.899, 6.135, 7.099], [7.978, 8.561, 11.966], [8.52, 4.809, 9.062], [6.517, 8.665, 11.219], [2.922, 4.879, 6.86], [5.168, 9.394, 6.224], [10.449, 7.977, 7.57], [3.986, 3.381, 16.094], [0.84, 8.941, 5.337], [6.436, 7.684, 9.942], [6.367, 10.08, 10.444], [10.073, 9.614, 15.644], [8.515, 10.006, 15.372], [6.382, 10.398, 5.791], [2.355, 1.893, 8.052], [1.205, 7.234, 10.986], [4.161, 2.3, 9.928], [0.4, 5.612, 14.716], [8.192, 1.866, 5.996], [5.357, 2.322, 11.051], [2.261, 3.598, 6.068], [1.61, 7.267, 9.449], [8.988, 4.465, 5.842], [0.509, 4.278, 10.695], [6.916, 4.698, 11.765], [3.182, 2.24, 24.116], [0.808, 4.319, 13.884], [1.893, 3.993, 24.486], [7.064, 5.101, 16.796], [0.517, 3.992, 23.016], [-0.605, 9.242, 22.72], [7.174, 5.735, 22.525], [7.169, 9.237, 22.525], [0.994, 6.054, 18.606], [3.179, 9.24, 24.117], [7.736, 8.768, 14.648], [4.648, 5.741, 22.718], [4.333, 7.49, 24.537], [0.652, 7.501, 20.884], [1.921, 9.24, 22.533], [3.922, 0.875, 14.002], [5.93, 5.678, 18.415], [1.831, 4.468, 17.596], [8.456, 3.516, 19.91], [7.139, 7.489, 24.478], [5.593, 0.582, 20.905], [5.627, 3.905, 20.816], [0.516, 7.493, 23.018], [3.193, 9.826, 19.881], [1.888, 0.49, 24.488], [4.983, 9.186, 20.395], [9.506, 8.823, 19.129], [3.185, 5.74, 24.114], [1.355, 9.364, 18.0], [5.768, 3.992, 23.011], [6.297, 9.257, 18.958], [9.58, 7.493, 24.541], [4.335, 3.991, 24.538], [1.891, 7.493, 24.489], [5.833, 7.344, 20.894], [0.657, 4.033, 20.865], [8.428, 9.24, 24.109], [1.925, 5.744, 22.532], [-0.603, 2.242, 22.72], [4.644, 9.242, 22.721], [3.156, 4.654, 19.346], [8.429, 2.241, 24.11], [7.67, 6.915, 13.886], [6.949, 2.287, 20.326], [4.331, 0.492, 24.54], [6.906, 1.804, 16.402], [7.138, 0.493, 24.474], [9.578, 0.491, 24.538], [1.772, 5.832, 20.426], [3.545, 9.475, 14.662], [7.14, 3.994, 24.487], [8.44, 6.34, 17.433], [5.761, 0.492, 23.008], [7.171, 2.249, 22.526], [1.21, 9.297, 19.982], [-0.6, 5.743, 22.725], [9.582, 3.99, 24.54], [0.69, 0.612, 20.677], [0.514, 0.492, 23.016], [8.429, 5.739, 24.112], [5.196, 8.549, 12.184], [8.442, 0.934, 20.473], [5.763, 7.492, 23.008], [7.698, 10.145, 16.806], [4.884, 5.679, 20.026], [9.611, 1.104, 18.195], [9.368, 6.163, 14.395], [1.923, 2.238, 22.534], [8.169, 10.249, 18.847], [4.645, 2.242, 22.72], [-0.445, 2.299, 19.865], [8.042, 3.47, 16.208], [-0.15, 7.55, 17.108], [7.837, 3.963, 12.828], [9.591, 2.649, 13.504], [3.415, 5.197, 13.268], [1.085, 0.915, 16.861], [8.483, 6.371, 20.185], [5.283, 8.699, 16.401], [8.29, 1.037, 14.881], [10.259, 3.15, 11.492], [1.39, 9.288, 13.807], [3.235, 2.062, 20.202], [3.324, 4.887, 16.226], [1.289, 6.961, 14.609], [3.857, 2.91, 14.555], [9.88, 10.376, 12.77], [6.732, 1.607, 18.436], [1.846, 0.974, 14.597], [3.389, 7.069, 20.242]]}, "run_times": ["melt and quench of 2 cells with the learned potential PET-MAD, 64 runs (162 atoms): 2,928 to 5,736 s each on 4 vCPUs (AMD EPYC, Intel Xeon).", "r²SCAN relaxation, 128 runs (162 atoms): 255 to 2,929 s each on 16 vCPUs (AMD EPYC, Intel Xeon).", "HSE06 single point, 4 runs (162 atoms): 498 to 577 s each on 16 vCPUs (AMD EPYC)."]}